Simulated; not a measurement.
{"formula": "Ir2Cu3Zn3", "space_group": "Pmmm", "property": "Bader charges", "method": {"name": "r²SCAN, with Bader's analysis of the density", "program": "our DFT code", "known_error": "In our tests on over 100 crystals, our DFT code's and VASP's mean charges of an element differed by 0.01 e in the median, and by about 0.3 e at most, in perchlorates, where our DFT code's match a calculation with all the electrons."}, "notes": ["Sites are numbered by element in the order of the structure's list, and are given only where an element's atoms differ by 0.05 e or more.", "A Bader charge is not an oxidation state: in a salt it's usually smaller, and in an alloy it also counts how the atoms share the space.", "Our own script averages the atoms' charges, and gives any maximum of the density on a bond between two like atoms of a non-metal or metalloid to those atoms.", "Electrons between the atoms, as in an electride, count as an atom's unless the density has a maximum there.", "The values leave out spin–orbit coupling."], "values": {"mean_charges_e": {"Ir": -0.82, "Cu": 0.11, "Zn": 0.44}, "charges_of_unlike_sites_e": {"Cu1": 0.16, "Cu2": 0.08}, "mean_basin_volumes_Å3": {"Ir": 18.3, "Cu": 11.4, "Zn": 10.6}}, "structure": {"cell": {"a": 4.054, "b": 4.095, "c": 6.2}, "sites": [["Ir", "2q", 0, 0, 0.2495], ["Cu", "1e", 0, 0.5, 0], ["Cu", "2t", 0.5, 0.5, 0.2434], ["Zn", "1b", 0.5, 0, 0], ["Zn", "1d", 0.5, 0, 0.5], ["Zn", "1g", 0, 0.5, 0.5]], "relaxed_in": "r²SCAN", "starting_structure": "a calculated one from the Alexandria database"}, "ground_state": {"method": "r²SCAN", "program": "our DFT code", "energy_above_hull_meV_per_atom": 11, "magnetic_order": "none"}, "run_times": {"this_property": ["Our DFT code, r²SCAN single point with Bader charges (8 atoms, 864 k-points): 40 s on 4 vCPUs (AMD EPYC)."]}}